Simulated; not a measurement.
{"formula": "Ga3AlP4", "space_group": "I-42m", "property": "point defect", "of": {"defect": "interstitial Ga"}, "method": {"name": "r²SCAN supercell at one k-point, searched from several starting structures in PBEsol, corrected for its size, and set against HSE06's band edges", "program": "VASP 6.6.1, with our DFT code for the band edges and the permittivity, and pydefect 0.10.1 for the correction", "known_error": "This sort of defect wasn't checked systematically, but donors' levels deeper than 0.1 eV were 0.4 eV from measured ones on average, and anion vacancies' 0.6 eV; formation energies were 0.5 eV off for Schottky and Frenkel pairs, nearly all in halides, and a like calculation of neutral oxygen vacancies was 0.8 eV off."}, "notes": ["The remaining notes are on the crystal's structure and ground state.", "The gap in r²SCAN is typically 20 to 30% too narrow, by our tests."], "caution": "Some of these results are doubtful; see the notes after them.", "values": {"host_band_gap_eV": 2.29, "stable_charges": [3, 1, 0], "transition_levels": [{"charges": "+3/+1", "above_valence_band_eV": 0.69, "below_conduction_band_eV": 1.6}, {"charges": "+1/0", "above_valence_band_eV": 2.24, "below_conduction_band_eV": 0.04, "kind": "shallow donor"}], "formation_energy_with_fermi_level_at_valence_band_top_eV": {"+3": 0.76, "+2": 1.58, "+1": 2.14, "0": 4.38}, "formation_energy_with_fermi_level_in_mid_gap_eV": 3.28, "growth_for_these_energies": {"favours_the_defect": "most", "chemical_potentials_from_elements_at_0_K_eV": {"Ga": 0.0}, "in_equilibrium_with": ["elemental Ga"]}, "opposite_growth": {"chemical_potentials_from_elements_at_0_K_eV": {"Ga": -1.05}, "in_equilibrium_with": ["elemental P", "solid GaP from the Materials Project"], "adds_to_formation_energy_eV": 1.05}}, "structure": {"cell": {"a": 5.459, "c": 10.918}, "sites": [["Ga", "2a", 0, 0, 0], ["Ga", "4d", 0, 0.5, 0.25], ["Al", "2b", 0, 0, 0.5], ["P", "8i", 0.2503, 0.2503, 0.375]], "relaxed_in": "r²SCAN", "starting_structure": "a calculated one from the Alexandria database"}, "ground_state": {"method": "r²SCAN", "program": "our DFT code", "energy_above_hull_meV_per_atom": 3, "magnetic_order": "none"}, "notes_on_the_results": {"notes": ["Charges from +3 to −1 were calculated, in a supercell of 48 atoms whose images lie 10.2 Å apart. There, at one mean-value k-point, away from Γ, VASP relaxed 22 defect structures with PBEsol, and then, with r²SCAN, the best at each charge that the defect held. A relaxation stops, often at its first step in the second functional, once it is predicted to gain under 4 meV more in the first or 8 meV in the second, and that gain is counted. One that runs out of steps may have up to 50 meV left. The size correction (after Kumagai and Oba) uses a static permittivity of 10.9.", "Aligned by the mean electrostatic potential, HSE06's valence-band top lies 0.27 eV below r²SCAN's, and its conduction-band bottom 0.12 eV above r²SCAN's, whose gap is 1.89 eV with the supercell's settings. Unless it is said below, a deep level stays put while those edges move, so its depth changes by that edge's shift.", "The level (+3/+1) takes more than one electron at once (negative U), and there the charge +2 lies 0.13 eV higher. The level (+1/0) is shallow: no deeper state of its electron was found by a search that began in PBEsol, and a hydrogen-like model with a calculated band mass of 0.39 free-electron masses binds it by roughly 0.044 eV.", "At a charge of +3, it has 4 P at 2.31 to 2.45 Å, and one Al atom has moved 2.7 Å away from it. At a charge of +1, it has 1 Al at 2.54 Å, 3 Ga at 2.57 Å and 6 P at 2.69 to 2.83 Å.", "These energies put the crystal 3 meV per atom above its competing phases of other formulas, which is within the functional's error, so it is taken as level with them, which narrows the chemical potentials' range or fixes them.", "At a charge of +3 the defect can capture an electron from the conduction-band bottom, which frees 1.47 eV. Its luminescence isn't settled, since the runs of the two charges have the added atom or a neighbour in quite different places, which may be other forms, or only other sites of the same kind, so these numbers are only for information. The atoms then move, and give 0.12 eV to phonons, so the emission peaks at 1.34 eV. Of that relaxation, 0.11 eV is the correction for the cell's size, mostly for the ions' polarisation beyond it. The motion and its forces are only those within the cell. They relax too little within the cell for the phonons' energy to be told from noise, but by a classical estimate the band is 0.19 eV wide at half its height at 300 K. The two states' parabolas cross 3.7 eV up, which is the classical barrier to capture without light. Any error in HSE06's gap passes into these energies. This capture is at the level (+3/+2), 0.82 eV above the valence-band top and 1.47 eV below the conduction-band bottom. That isn't among the levels above, since the state at a charge of +2 misses being stable by 0.13 eV where it comes nearest. In that state, with one unpaired electron and 34% of the atoms' spin on one Ga, it has 4 P at 2.40 Å, 2 Al at 2.84 Å and 4 Ga at 2.87 Å. The atoms' path between the two charges isn't known, so the phonons' energy, the Huang–Rhys factor and the barrier can't be trusted. With so little relaxation the barrier can't be told from noise either. In our tests in GaN, this method's emission peaks were 0.15 to 0.9 eV too low.", "At charges of +3, +1 and −1, nine of the structures began with this Ga exchanged with a nearby Al. Low-lying results were relaxed at neighbouring charges too. The promising ones were relaxed with r²SCAN too, and were to count only where they lay over 0.05 eV below the best other structure. In VASP's runs with r²SCAN, those led to a lower structure than the rest of the search did, by 0.58 eV at +3. At +3 this Ga has taken the place of one Al, and lies 0.16 Å from that site. So the defect is there really Ga on Al's site, with an interstitial Al 2.87 Å away. At +3 that Al has 4 P at 2.35 Å. No barrier between the forms was calculated, so a higher one may persist, with other levels. Not every stable charge has that form, and a level between two forms holds only in equilibrium, since the atoms have to change places. At +2 a structure with this Ga on Al's site and one with it as an ordinary interstitial are about equally low, so which of them the defect takes is uncertain. The distortions that might trap a carrier at +3 were sought only on the Ga and the atoms nearest it, which needn't include the displaced Al. Once this Ga has the site of one Al, and that atom lies about 4.2 Å away or more, the two are taken as separate defects, and aren't counted here. Those may together cost less.", "Where this defect's charge is +3, an atom has left its site, or a carrier lies some way off, so the defect has no clear centre. The size correction's point charge is then put at whichever of several places, among the defect's parts, makes the correction largest. One point charge describes so extended a defect only roughly, so that energy and its levels are less sure.", "With the Fermi level at the valence-band top, the formation energy is 7.00 eV at a charge of −1. By these runs that charge is never stable, and in a larger cell the defect may not keep it.", "The size correction reaches 1.9 eV, so the energy at a charge of +3 is less sure. Each charge's spin was chosen at a k-point that splits degenerate levels, and in PBEsol unless another came close there, so a higher one may be the true one. Only its likeliest places were calculated, so a lower one may have been missed. Only the nearest neighbours are listed, so longer bonds may be left out."]}, "run_times": {"this_property": ["Our DFT code, r²SCAN single point (8 atoms, 75 k-points): 3 s on 4 vCPUs (AMD EPYC 9R45).", "Our DFT code, HSE06 single point with band energies (8 atoms, 75 k-points, bands at 3 k-points): 34 s on 16 vCPUs (AMD EPYC).", "Our DFT code, r²SCAN single point with band energies (8 atoms, 147 k-points, bands at 4 k-points): 13 s on 4 vCPUs (Intel Xeon Platinum 8259CL).", "Our DFT code, r²SCAN DFPT Γ-point phonons, permittivity and Born charges with their ground state (8 atoms, 5×5×5 k-mesh, further k-points of its own for the field's response): 97 s on 4 vCPUs (Intel Xeon Platinum 8259CL).", "pydefect, finite-size charge corrections, 29 runs: 2 to 5 s each on 4 vCPUs, summing to 73 s.", "Its runs, timed or not, include those on the perfect crystal, and any on an element, but not those behind its hull of competing phases."]}}